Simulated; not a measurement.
{"formula": "HgP2", "space_group": "Pna2_1", "property": "piezoelectric response", "method": {"name": "r²SCAN, from the Berry phases and stresses of strained cells, the Born charges and the vibrations at Γ, at 0 K", "program": "dft", "known_error": "In our tests of r²SCAN on three crystals like wurtzite, d₃₃ was 2 to 20% from the measured one, and a soft crystal's coefficients, or those whose electrons' and atoms' parts largely cancel, can be much further off."}, "notes": ["The coefficients are the independent ones of one domain, in Voigt's notation, with x along a and y in the plane of a and b. e is for a held strain, and d for a free crystal.", "The values leave out spin–orbit coupling.", "The remaining notes are on the crystal's structure and ground state.", "The gap in r²SCAN is typically 20 to 30% too narrow, by our tests."], "caution": "Some of these results are doubtful; see the notes after them.", "values": {"largest_longitudinal_e_C_per_m2": 0.1, "largest_longitudinal_d_pC_per_N": 1.3, "largest_shear_d_pC_per_N": 2.7, "size_of_hydrostatic_d_pC_per_N": 3.1, "largest_longitudinal_g_mV_m_per_N": 10.5, "largest_thickness_coupling_k2_percent": 0.1, "largest_shear_thickness_coupling_k2_percent": 0.1, "largest_clamped_film_e31f_C_per_m2": 0.24, "largest_harvesting_figure_GPa": 0.5, "e_C_per_m2": {"e15": 0.03, "e24": 0.05, "e31": -0.27, "e32": -0.25, "e33": -0.07}, "d_pC_per_N": {"d15": 0.7, "d24": 1.3, "d31": -1.9, "d32": -2.5, "d33": 1.3}, "elastic_constants_GPa": {"C11": 110, "C12": 48.9, "C13": 44.9, "C22": 88.0, "C23": 44.5, "C33": 93.5, "C44": 41.6, "C55": 36.8, "C66": 37.7}}, "structure": {"cell": {"a": 9.865, "b": 5.447, "c": 5.154}, "sites": [["Hg", "4a", 0.1585, 0.1096, 0], ["P", "4a", 0.0082, 0.7292, 0.1547], ["P", "4a", 0.1194, 0.4372, 0.3493]], "relaxed_in": "r²SCAN", "starting_structure": "a calculated one from the Open Quantum Materials Database"}, "ground_state": {"method": "r²SCAN", "program": "dft", "energy_above_hull_meV_per_atom": 0, "magnetic_order": "none"}, "notes_on_the_results": {"notes": ["The longitudinal e is largest in size along (x, y, z) = (0.71, 0.00, 0.70), at −0.10 C/m². Of that, +0.25 comes from the electrons with the atoms held, and −0.35 from the atoms' shifts.", "A plate's most nearly longitudinal thickness vibration has a coupling k² of up to 0.1%, with the plate's normal along (x, y, z) = (0.64, 0.00, 0.77). Along it, the static permittivity with the cell held is 15.0, and the stiffness against stretching is 108 GPa. A shear thickness vibration's k² is up to 0.1%, with the normal along (x, y, z) = (0.00, 0.78, 0.63).", "In a film that its substrate holds in the plane, the transverse coefficient e₃₁,f, which is the charge on its faces for a stretch in the plane, is up to 0.24 C/m² in size, with the film's normal along c. The harvesting figure e₃₁,f²/ε is up to 0.5 GPa, with the normal along c, where the film's relative permittivity is 14.3.", "In size, the largest longitudinal d is 1.3 pC/N, along c. The largest voltage coefficient g of a plate with electrodes on its faces, which is d over the free crystal's permittivity, both along its normal, is 10.5 mV m/N, along c. The largest shear coefficient of any cut is 2.7 pC/N in size, with the field along (x, y, z) = (0.00, 0.65, 0.76), and the shear in a plane that contains the field. The hydrostatic coefficient, which is the polarisation that an equal pressure on all sides gives, is 3.1 pC/N in size. For a field along the polar axis, in whichever sense gives the larger result, the least of the three principal strain coefficients is −1.3 pC/N.", "The electrons' and the atoms' parts largely cancel, so e and the figures that follow from it are rough."]}, "run_times": {"this_property": ["r²SCAN DFPT Γ-point phonons, permittivity and Born charges with their ground state (12 atoms, 72 k-points, 192-point k-mesh for the field's response in a reduced basis): 5.4 min on 16 vCPUs (Intel Xeon).", "r²SCAN single point with Berry-phase polarisation, 7 runs (12 atoms, 168 k-points): 41 to 57 s each on 4 vCPUs (AMD EPYC), summing to 5.9 min.", "Together these used 1.8 vCPU-hours."]}}